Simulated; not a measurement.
{"formula": "SnB2O3F2", "space_group": "P31m", "property": "phonon spectrum", "method": {"name": "harmonic phonons by finite displacements in r²SCAN+rVV10", "program": "Our DFT code for the forces and phonopy 4.13 for the interpolation, with our own scripts for the force constants and sums", "known_error": "In our tests of r²SCAN on insulators without moments, the highest optical frequency at Γ, without any longitudinal shift, was typically 1.3% from the measured one (91 crystals) and the entropy at 298 K 1.2% (62), with nine in ten within about 6 and 4%, but one soft polar mode was 30% too low."}, "notes": ["The force constants are from frozen waves at 8 distinct wavevectors, on a superlattice that is at least 12 Å across.", "The LO–TO splitting is from Born charges and ε∞ found by perturbation theory in our DFT code with r²SCAN.", "The optical frequencies at Γ are without the shift of the longitudinal modes.", "The sums over the modes are given whether or not the crystal survives to each temperature, and leave out anharmonicity and thermal expansion.", "An instability between the calculated wavevectors could be missed, as could a weak one to a uniform strain.", "The Debye temperature is that of a Debye spectrum with the same mean frequency, and can lie far from the usual one, which rests on the sound waves.", "The dispersion's lines are in the reciprocal axes of the conventional cell, and run from Γ up to the wave that doubles the primitive cell. A point with * is interpolated, which is least sure for the lowest branches, and can make a real mode imaginary. At ζ = 0 the longitudinal modes have their shift for that direction.", "The values leave out spin–orbit coupling.", "The remaining notes are on the crystal's structure and ground state.", "The gap in r²SCAN+rVV10 is typically 20 to 30% too narrow, by our tests."], "caution": "Some of these results are doubtful; see the notes after them.", "values": {"has_imaginary_modes": false, "highest_frequency_cm-1": 1187, "optical_frequencies_at_gamma_cm-1": [127, 127, 182, 217, 217, 328, 328, 400, 450, 520, 520, 730, 744, 744, 877, 908, 908, 973, 973, 982, 1021], "highest_longitudinal_frequency_at_gamma_cm-1": 1187, "frequencies_at_zone_boundary_cm-1": {"A": [64, 64, 109, 129, 129, 216, 216, 239, 319, 319, 394, 441, 517, 517, 736, 746, 746, 894, 907, 907, 976, 976, 979, 1187], "M": [89, 102, 116, 143, 180, 203, 247, 269, 335, 356, 412, 445, 558, 588, 624, 655, 714, 853, 899, 938, 980, 1030, 1048, 1138], "L": [91, 99, 115, 152, 175, 201, 245, 274, 324, 343, 414, 443, 558, 602, 622, 650, 719, 843, 899, 962, 988, 1038, 1051, 1103]}, "dispersion_cm-1": {"(ζ, 0, 0)": {"ζ = 0": [0, 0, 0, 127, 182, 193, 217, 226, 328, 328, 400, 450, 520, 521, 730, 744, 763, 877, 908, 947, 973, 982, 1021, 1120], "ζ = 1/8*": [33, 48, 76, 134, 180, 199, 217, 230, 327, 331, 400, 436, 524, 532, 720, 732, 763, 872, 905, 944, 956, 1014, 1018, 1124], "ζ = 1/4*": [62, 77, 119, 150, 174, 202, 236, 238, 324, 347, 402, 417, 535, 551, 696, 705, 747, 861, 901, 936, 967, 1016, 1038, 1130], "ζ = 3/8*": [83, 90, 124, 151, 174, 204, 245, 262, 328, 364, 401, 429, 554, 565, 658, 672, 723, 854, 899, 937, 976, 1024, 1047, 1136], "ζ = 1/2": [89, 102, 116, 143, 180, 203, 247, 269, 335, 356, 412, 445, 558, 588, 624, 655, 714, 853, 899, 938, 980, 1030, 1048, 1138]}, "(ζ, ζ, 0)": {"ζ = 0": [0, 0, 0, 127, 182, 193, 217, 226, 328, 328, 400, 450, 520, 521, 730, 744, 763, 877, 908, 947, 973, 982, 1021, 1120], "ζ = 1/6*": [70, 82, 123, 165, 170, 203, 225, 255, 323, 354, 407, 411, 543, 551, 679, 695, 755, 846, 900, 937, 964, 1019, 1057, 1124], "ζ = 1/4*": [94, 99, 121, 159, 175, 202, 248, 273, 308, 386, 407, 429, 534, 583, 642, 665, 747, 809, 897, 946, 968, 1043, 1078, 1112], "ζ = 1/3*": [106, 110, 110, 160, 160, 213, 274, 279, 279, 413, 413, 435, 501, 622, 637, 637, 768, 768, 896, 960, 960, 1078, 1078, 1091], "ζ = 1/2": [89, 102, 116, 143, 180, 203, 247, 269, 335, 356, 412, 445, 558, 588, 624, 655, 714, 853, 899, 938, 980, 1030, 1048, 1138]}, "(0, 0, ζ)": {"ζ = 0": [0, 0, 0, 127, 127, 217, 217, 252, 328, 328, 409, 450, 520, 520, 733, 744, 744, 877, 908, 908, 973, 973, 982, 1187], "ζ = 1/8*": [21, 21, 41, 128, 128, 217, 217, 249, 327, 327, 407, 450, 520, 520, 735, 745, 745, 879, 908, 908, 974, 974, 982, 1187], "ζ = 1/4*": [41, 41, 77, 130, 130, 217, 217, 244, 324, 324, 401, 448, 518, 518, 736, 745, 745, 884, 908, 908, 975, 975, 981, 1187], "ζ = 3/8*": [57, 57, 101, 130, 130, 216, 216, 240, 320, 320, 396, 443, 517, 517, 737, 746, 746, 891, 908, 908, 976, 976, 980, 1187], "ζ = 1/2": [64, 64, 109, 129, 129, 216, 216, 239, 319, 319, 394, 441, 517, 517, 736, 746, 746, 894, 907, 907, 976, 976, 979, 1187]}}, "density_of_states": {"bin_width_cm-1": 100, "percent_of_modes": [8, 14, 12, 9, 7, 8, 7, 6, 6, 11, 9, 3]}, "mean_frequency_cm-1": 536, "mean_frequency_by_element_cm-1": {"Sn": 114, "B": 852, "O": 578, "F": 370}, "debye_temperature_of_the_mean_frequency_K": 1029, "widest_gap_cm-1": 50, "branch_groups": [{"branches": 12, "range_cm-1": [0, 450], "kinetic_energy_percent": {"F": 39, "O": 30, "Sn": 25}}, {"branches": 12, "range_cm-1": [500, 1187], "kinetic_energy_percent": {"O": 45, "B": 44, "F": 11}}], "zero_point_energy_meV_per_atom": 99.8, "vibrational_free_energy_meV_per_atom": {"50 K": 100, "100 K": 98, "200 K": 91, "298 K": 79, "600 K": 11, "1000 K": -129}, "vibrational_entropy_J_per_K_mol_atoms": {"50 K": 1.1, "100 K": 3.9, "200 K": 9.7, "298 K": 14.9, "600 K": 27.7, "1000 K": 39.1}, "isochoric_heat_capacity_J_per_K_mol_atoms": {"50 K": 2.4, "100 K": 6.0, "200 K": 11.2, "298 K": 15.0, "600 K": 21.0, "1000 K": 23.3}, "isochoric_specific_heat_at_298_K_J_per_g_K": 0.531, "mean_on_site_force_constant_N_per_m": {"Sn": 124, "B": 509, "O": 390, "F": 206}, "rms_displacement_along_one_axis_at_298_K_Å": {"Sn": 0.084, "B": 0.071, "O": 0.078, "F": 0.089}, "rms_displacement_along_one_axis_at_0_K_Å": {"Sn": 0.038, "B": 0.05, "O": 0.052, "F": 0.057}, "rms_displacement_by_axis_at_298_K_Å": {"Sn": {"c": 0.083, "perpendicular to c": 0.084}, "B": {"c": 0.081, "perpendicular to c": 0.066}, "O": {"c": 0.095, "perpendicular to c": 0.068}, "F": {"c": 0.083, "perpendicular to c": 0.093}}}, "structure": {"cell": {"a": 4.497, "c": 4.67}, "sites": [["Sn", "1a", 0, 0, 0], ["B", "2b", "1/3", "2/3", 0.4104], ["O", "3c", 0.3924, 0, 0.3059], ["F", "2b", "1/3", "2/3", 0.7148]], "relaxed_in": "r²SCAN+rVV10", "starting_structure": "a calculated one from the Open Quantum Materials Database"}, "ground_state": {"method": "r²SCAN+rVV10", "program": "our DFT code", "energy_above_hull_meV_per_atom": 0, "magnetic_order": "none"}, "repeats": [{"of": "harmonic phonons", "report": ["VASP repeated the harmonic phonons with r²SCAN+rVV10, on our DFT code's structure, at all its wavevectors. The Born charges and ε∞ are our DFT code's.", "Stability of the harmonic phonons in r²SCAN+rVV10: no mode is imaginary at the wavevectors that were calculated, and the interpolation finds none between them, though it can miss a weak instability to a uniform strain.", "At Γ the optical modes are at 127 (×2), 182, 216 (×2), 328 (×2), 399, 450, 519 (×2), 729, 744 (×2), 866, 891 (×2), 963 (×2), 975 and 1010 cm⁻¹. That is without the field of a longitudinal wave, with which the highest is 1178 cm⁻¹. The whole spectrum's top is 1179 cm⁻¹.", "On the zone's boundary, where a wave doubles the cell, the lowest mode at each point is 64 cm⁻¹ at A, 90 cm⁻¹ at M and 92 cm⁻¹ at L. The softest has 73% of its kinetic energy on Sn and 14% on O, and moves the atoms mostly perpendicular to c. Sn moves furthest.", "Branches, with each element's share of their kinetic energy: 12 from 0 to 450 cm⁻¹ (39% F, 30% O, 25% Sn); 12 from 499 to 1179 cm⁻¹ (45% O, 44% B, 11% F). The gap between them is 49 cm⁻¹ wide, and the frequency of its upper edge is 1.11 times that of its lower edge.", "The mean frequency is 533 cm⁻¹. By element it is 114 for Sn, 842 for B, 575 for O and 368 for F. At 298 K the root-mean-square displacement along one axis, averaged over all directions, is 0.084 Å for Sn, 0.071 Å for B, 0.078 Å for O and 0.090 Å for F. The displacements are rough, since they rest on long waves that slide layers, chains or molecules past one another.", "The zero-point energy is 99.1 meV per atom, and the vibrational free energy, with it, is 78 meV per atom at 298 K, 10 at 600 K and −130 at 1000 K. At 298 K the entropy is 15.0 and the heat capacity at constant volume 15.1 J/(K·mol of atoms), which is 60% of 3R. These leave out anharmonicity and thermal expansion.", "For this check both codes moved the atoms by about 0.025 Å, and not the first run's 0.003, so our test by energy that the electrons kept their state is looser. VASP's energy at rest isn't tested, since the codes' energies can't be compared.", "VASP repeated the forces on our DFT code's structure."], "run_times": {"this_calculation": ["Our DFT code, r²SCAN+rVV10 single point, 10 runs (8 atoms, 192 k-points): 12 to 17 s each on 4 vCPUs (Intel Xeon), summing to 2.6 min.", "Our DFT code, r²SCAN+rVV10 single point, 72 runs: from 4 s (16 atoms, 96 k-points) to 50 s (48 atoms, 32 k-points) on 16 vCPUs, summing to 13 min.", "phonopy, phonon spectrum and thermal properties from given force constants (8 atoms): 3 s on 4 vCPUs (AMD EPYC)."]}}], "notes_on_the_results": {"notes": ["The zone's boundary is listed only where a wave doubles the cell. The softest mode there has 73% of its kinetic energy on Sn and 14% on O, and moves the atoms mostly perpendicular to c. Sn moves furthest.", "The displacements are rough, since they rest on long waves that slide layers, chains or molecules past one another."]}, "run_times": {"this_property": ["Our DFT code, r²SCAN+rVV10 single point, 11 runs (8 atoms, 192 k-points): 8 to 14 s each on 4 vCPUs (AMD EPYC), summing to 2.2 min.", "Our DFT code, r²SCAN+rVV10 single point, 72 runs: from 6 s (16 atoms, 96 k-points) to 22 s (48 atoms, 32 k-points) on 16 vCPUs (AMD EPYC), summing to 14 min.", "Our DFT code, r²SCAN DFPT permittivity and Born charges with their ground state (8 atoms, 5×5×5 k-mesh, further k-points of its own for the field's response): 7 s on 4 vCPUs (AMD EPYC).", "phonopy, phonon spectrum and thermal properties from given force constants (8 atoms): 3 s on 4 vCPUs (AMD EPYC).", "phonopy, phonon density of states from given force constants (8 atoms): 2 s on 4 vCPUs (AMD EPYC).", "phonopy, phonon dispersion from given force constants (8 atoms): 2 s on 4 vCPUs (AMD EPYC).", "Together these used 4.0 vCPU-hours."]}}